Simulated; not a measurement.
{"formula": "KScF4", "space_group": "C2/m", "property": "spin–orbit splittings at the band edges", "method": {"name": "r²SCAN with spin–orbit coupling", "program": "dft", "known_error": "In our tests on 11 semiconductors with no atom heavier than tellurium, r²SCAN's split-off energies were typically 5% under the measured ones (in Carrier and Wei, arXiv:cond-mat/0403409), while its gaps are usually too narrow, and its spin splittings have had only one test against measurement (Sakano et al., arXiv:1205.3005)."}, "notes": ["The bands, and so the gap, were made self-consistent with spin–orbit coupling, with no atom moved.", "The crystal has an inversion, which with time reversal keeps every level twofold, so no band's spins are split.", "Coordinates of k are in the reciprocal axes of the conventional cell.", "The remaining notes are on the crystal's structure and ground state.", "The gap of a halide in r²SCAN is typically 25 to 35% too narrow, by our tests."], "values": {"r²SCAN_gap_without_the_coupling_eV": 6.93, "r²SCAN_gap_with_the_coupling_eV": 6.93, "valence_top_at": "near k = (0.94, 0.44, 0.03)", "conduction_bottom_at": "Γ", "valence_spin_splitting_meV": 0, "valence_spin_splitting_coefficient_α_eV_Å": 0, "conduction_spin_splitting_meV": 0, "conduction_spin_splitting_coefficient_α_eV_Å": 0}, "structure": {"cell": {"a": 15.524, "b": 4.08, "c": 13.325, "beta": 108.08}, "sites": [["K", "4i", 0.2446, 0, 0.1357], ["K", "4i", 0.3623, 0, 0.6357], ["Sc", "4i", 0.0268, 0, 0.8603], ["Sc", "4i", 0.1215, 0, 0.6144], ["F", "2a", 0, 0, 0], ["F", "2c", 0, 0, 0.5], ["F", "4i", 0.0449, 0, 0.7158], ["F", "4i", 0.1041, 0, 0.2175], ["F", "4i", 0.1606, 0, 0.929], ["F", "4i", 0.1794, 0, 0.504], ["F", "4i", 0.2344, 0, 0.7326], ["F", "4i", 0.3813, 0, 0.3815], ["F", "4i", 0.4715, 0, 0.1441]], "relaxed_in": "r²SCAN", "starting_structure": "a measured one from the Crystallography Open Database"}, "ground_state": {"method": "r²SCAN", "program": "dft", "energy_above_hull_meV_per_atom": 11, "magnetic_order": "none"}, "notes_on_the_results": {"notes": ["Without the coupling, neither edge is a threefold level that lies clear of the other bands, so no split-off energy is given."]}, "run_times": {"this_property": ["r²SCAN+SOC single point with band energies (24 atoms, 36 k-points, with a search for the band edges over many further k-points): 25 s on 16 vCPUs (AMD EPYC)."]}}